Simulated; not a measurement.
{"formula": "Y2MnHfO6", "space_group": "P2_1/c", "property": "band gap", "method": {"name": "HSE06, without phonons or spin–orbit coupling, but for the values that name the coupling", "program": "dft"}, "notes": ["Whether the gap is direct is judged in the zone of the magnetic cell, which is twice as large as the crystal's primitive cell and folds its bands.", "Excitations within a partly filled d shell can absorb light far below this gap.", "That is with the moments along c, and is only an estimate, since a magnet's band edges may be other states in the two methods.", "The remaining notes are on the crystal's structure and ground state.", "r²SCAN+U can choose the wrong magnetic order, or give one to a crystal that really has none."], "values": {"band_gap_eV": 4.63, "gap_type": "direct", "least_direct_gap_eV": 4.63, "band_gap_with_spin_orbit_eV": 4.62, "sizes_of_the_largest_moments_within_atomic_spheres_μB": {"Mn": 4.2}}, "structure": {"cell": {"a": 5.441, "b": 5.735, "c": 9.631, "beta": 122.97}, "sites": [["Y", "4e", 0.2187, 0.0626, 0.7432], ["Mn", "2a", 0, 0, 0], ["Hf", "2d", 0.5, 0, 0.5], ["O", "4e", 0.1319, 0.1892, 0.437], ["O", "4e", 0.2322, 0.7045, 0.4182], ["O", "4e", 0.4014, 0.0675, 0.2616]], "relaxed_in": "r²SCAN+U (U = 1.7 eV on Mn)", "starting_structure": "a calculated one from the Open Quantum Materials Database"}, "ground_state": {"method": "r²SCAN+U", "program": "dft", "energy_above_hull_meV_per_atom": 42, "band_gap_eV": 3.62, "band_gap_with_spin_orbit_eV": 3.61, "magnetic_order": "antiferromagnetic"}, "notes_on_the_results": {"notes": ["The gap with spin–orbit coupling is HSE06's, less the 0.01 eV that the coupling takes from the gap in r²SCAN+U on this structure."], "on_the_method": {"known_error": "We have no test on such salts of divalent manganese, and in our tests on ten ionic halides without moments, to which it gave 4 to 6 eV, HSE06 was 1.1 to 2.6 eV narrower than the measured band gap."}}, "run_times": {"this_property": ["HSE06 single point with band energies (40 atoms, 12 k-points, bands at 6 k-points, spin-polarised): 51 s on 32 vCPUs (AMD EPYC)."]}}